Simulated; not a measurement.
{"formula": "La2NiScO6", "space_group": "P2_1/c", "property": "altermagnetism and spin splitting", "method": {"name": "r²SCAN+U (U = 2.4 eV on Ni)", "program": "dft", "known_error": "Its classing of a given order agreed with a second analysis for all 137 antiferromagnets in our tests, so it is as sure as the calculated order and structure."}, "notes": ["These values belong to the calculated collinear order, which may well not be the real one, and another order would have others.", "The remaining notes are on the crystal's structure and ground state.", "In our tests on oxides, the gap in r²SCAN with a U missed measured ones by 0.5 eV on average, and was about as often too wide as too narrow.", "r²SCAN+U can choose the wrong magnetic order, or give one to a crystal that really has none."], "values": {"is_altermagnet": false, "largest_spin_moment_within_a_sphere_μB": 0.98, "best_other_order_less_best_altermagnet_meV_per_magnetic_atom": -2.0}, "structure": {"cell": {"a": 5.514, "b": 5.485, "c": 9.755, "beta": 123.05}, "sites": [["La", "4e", 0.2382, 0.0279, 0.7465], ["Ni", "2a", 0, 0, 0], ["Sc", "2d", 0.5, 0, 0.5], ["O", "4e", 0.1654, 0.2297, 0.4575], ["O", "4e", 0.2211, 0.7109, 0.4549], ["O", "4e", 0.3354, 0.0136, 0.2533]], "relaxed_in": "r²SCAN+U (U = 2.4 eV on Ni)", "starting_structure": "a calculated one from the Alexandria database"}, "ground_state": {"method": "r²SCAN+U", "program": "dft", "energy_above_hull_meV_per_atom": 39, "magnetic_order": "antiferromagnetic"}, "notes_on_the_results": {"notes": ["In the calculated order, spins are parallel out to 5.51 Å, and opposed in half of the Ni–Ni pairs at 5.60 Å and in half at 5.69 Å. The real crystal's pattern can be another.", "It isn't an altermagnet, since a translation takes one spin's atoms to the other's, which makes the two spins' bands the same at every k-point. Of the orders that were searched, the best altermagnet lies 2 meV per Ni higher. That compares the best order of each sort on the structure and k-points of the search's rougher runs, and so leaves out what each gains by relaxing."]}}